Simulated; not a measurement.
{"formula": "LaV3O9", "space_group": "P2_1/m", "property": "point defect", "of": {"defect": "interstitial H"}, "method": {"name": "r²SCAN supercell at one k-point, searched from several starting structures in PBEsol, corrected for its size, and set against HSE06's band edges", "program": "VASP 6.6.1, with our DFT code for the band edges and the permittivity, and pydefect 0.10.1 for the correction", "known_error": "This sort of defect wasn't checked systematically, but donors' levels deeper than 0.1 eV were 0.4 eV from measured ones on average, and anion vacancies' 0.6 eV; formation energies were 0.5 eV off for Schottky and Frenkel pairs, nearly all in halides, and a like calculation of neutral oxygen vacancies was 0.8 eV off."}, "notes": ["Charges from +1 to −1 were calculated, in a supercell of 78 atoms whose images lie 9.5 Å apart. There, at one mean-value k-point, away from Γ, VASP relaxed eleven defect structures with PBEsol, and then, with r²SCAN, the best at each charge that the defect held. A relaxation stops, often at its first step in the second functional, once it is predicted to gain under 4 meV more in the first or 8 meV in the second, and that gain is counted. One that runs out of steps may have up to 50 meV left. The size correction (after Kumagai and Oba) uses a static permittivity of 10 to 20 by axis.", "Only its likeliest places were calculated, so a lower one may have been missed. Only the nearest neighbours are listed, so longer bonds may be left out. In such a compound of V, HSE06's gap may be too wide as well as too narrow, and the levels' depths err with it. The edges' error also passes into the formation energies of charged states, and of those with a shallow or localised carrier.", "The remaining notes are on the crystal's structure and ground state.", "In our tests on thirteen oxides of pentavalent V, the gap in r²SCAN was from 13% narrower than the measured one to 30% wider, and more often wider."], "caution": "Some of these results are doubtful; see the notes after them.", "values": {"host_band_gap_eV": 4.2, "stable_charges": [1, 0], "transition_levels": [{"charges": "+1/0", "above_valence_band_eV": 2.44, "below_conduction_band_eV": 1.76}], "formation_energy_with_fermi_level_at_valence_band_top_eV": {"+1": -2.14, "0": 0.3}, "formation_energy_with_fermi_level_in_mid_gap_eV": -0.04, "growth_for_these_energies": {"favours_the_defect": "most", "chemical_potentials_from_elements_at_0_K_eV": {"H": -0.88}, "in_equilibrium_with": ["the phases into which the crystal would decompose, in its place", "solid LaVO₄ from the Materials Project", "solid H₂O from the Materials Project", "solid V₆O₁₃ from the Materials Project"]}, "unpaired_electrons": {"+1": 0, "0": 1}, "capture_of_a_carrier": {"charge_before": 0, "captures": "hole", "zero_phonon_line_eV": 2.45, "relaxation_energy_eV": 0.67, "mean_phonon_energy_meV": 111, "huang_rhys_factor": null, "classical_barrier_to_nonradiative_capture_eV": 1.17, "emission_peak_if_radiative_eV": 1.77, "emission_width_at_300_K_eV": 0.65}}, "structure": {"cell": {"a": 4.974, "b": 9.489, "c": 7.44, "beta": 100.25}, "sites": [["La", "2e", 0.0784, 0.25, 0.0009], ["V", "2e", 0.7358, 0.25, 0.3487], ["V", "4f", 0.4441, 0.5725, 0.3011], ["O", "2e", 0.0654, 0.25, 0.3532], ["O", "2e", 0.6141, 0.25, 0.125], ["O", "2e", 0.7165, 0.25, 0.723], ["O", "4f", 0.2227, 0.0089, 0.1442], ["O", "4f", 0.2817, 0.1096, 0.7815], ["O", "4f", 0.3883, 0.5926, 0.5598]], "relaxed_in": "r²SCAN", "starting_structure": "a calculated one from the Materials Project"}, "ground_state": {"method": "r²SCAN", "program": "our DFT code", "energy_above_hull_meV_per_atom": 14, "magnetic_order": "none"}, "notes_on_the_results": {"notes": ["Aligned by the mean electrostatic potential, HSE06's valence-band top lies 0.69 eV below r²SCAN's, and its conduction-band bottom 0.62 eV above r²SCAN's, whose gap is 2.89 eV with the supercell's settings. Unless it is said below, a deep level stays put while those edges move, so its depth changes by that edge's shift.", "At a charge of +1, it has 1 O at 0.96 Å. At a charge of 0, with one unpaired electron and 80% of the atoms' spin on one V, it has 1 O at 0.97 Å.", "These energies put the crystal 14 meV per atom above its competing phases of other formulas, which is within the functional's error, so it is taken as level with them, which narrows the chemical potentials' range or fixes them. From H₂ gas at 1000 K and 1 bar, whatever else that would form, H⁺ costs −2.31 eV with the Fermi level at the valence-band top.", "At a charge of 0 the defect can capture a hole from the valence-band top, which frees 2.45 eV. The atoms then move, by 2.9 amu^½ Å in mass-weighted distance, and give 0.67 eV to phonons, so the emission peaks at 1.77 eV. Of that relaxation, 0.26 eV is the correction for the cell's size, mostly for the ions' polarisation beyond it. The motion and its forces are only those within the cell. By the forces that set off that motion, the phonons' mean energy is 111 meV, and so the Huang–Rhys factor is 6.1. That makes the band 0.64 eV wide at half its height in the cold, and 0.65 eV at 300 K. The two states' parabolas cross 1.2 eV up, which is the classical barrier to capture without light. Any error in HSE06's gap passes into these energies. Stiff modes rule the phonons' mean energy, and far softer ones the atoms' motion, so that Huang–Rhys factor can't be trusted. The hole is taken from its band's edge, though by this method it first traps itself in this crystal, by 0.57 eV, which would lower the zero-phonon line by as much. In our tests in GaN, this method's emission peaks were 0.15 to 0.9 eV too low.", "In r²SCAN the lowest state at a charge of −1 came from the proton's own structure, and lies 0.20 eV below the best from the other starting structures. From +1 to that state the H stays bonded to O, and the highest filled orbital then has its largest share, 37%, on one V.", "With the Fermi level at the valence-band top, the formation energy is 5.67 eV at a charge of −1. By these runs that charge is never stable, and in a larger cell the defect may not keep it.", "H₂ and O₂ are taken as no richer than at 1000 K and 1 bar, and all else is at 0 K. Steam and hydrogen's other gaseous compounds are counted only as solids at 0 K, so in a crystal that hydrogen reduces easily the true formation energy is higher. With the Fermi level less than 2.14 eV above the valence-band top its energy is below zero, so it would form until it had pushed the Fermi level back."]}, "run_times": {"this_property": ["Our DFT code, r²SCAN single point (26 atoms, 24 k-points): 10 s on 4 vCPUs (AMD EPYC).", "Our DFT code, HSE06 single point with band energies (26 atoms, 24 k-points, bands at 3 k-points): 2.2 min on 16 vCPUs (AMD EPYC).", "Our DFT code, r²SCAN single point with band energies (26 atoms, 63 k-points, bands at 4 k-points): 9 s on 16 vCPUs (AMD EPYC).", "Our DFT code, r²SCAN DFPT Γ-point phonons, permittivity and Born charges with their ground state (26 atoms, 48 k-points, further k-points of its own for the field's response): 98 s on 16 vCPUs (AMD EPYC).", "pydefect, finite-size charge corrections, 14 runs: 1 to 4 s each on 4 vCPUs (AMD EPYC), summing to 32 s.", "Its runs, timed or not, include those on the perfect crystal, and any on an element, but not those behind its hull of competing phases."]}}